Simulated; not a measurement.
{"material": "amorphous Zr₅₃Ta₃₁Hf₁₆ oxide", "family": "amorphous high-κ oxides", "design": {"base": "Zr", "second": "Hf", "second_percent": 16, "third": "Ta", "third_percent": 31, "fourth": null, "fourth_percent": 0, "nitrogen": 0}, "nominal_atomic_percent": {"Hf": 5.07, "O": 68.3, "Ta": 9.83, "Zr": 16.8}, "method": "One cell of this glass, which learned potentials quenched from the melt and DFT then relaxed. One cell's values scatter about the glass's. Springs kept the hot anions from pairing. So fast a quench leaves more disorder than a real glass has, and the composition may really crystallise or unmix. VASP then calculated the cells in r²SCAN+rVV10 at one k-point, without spin. A cell counts as relaxed if no force is over 0.15 eV/Å. A learned potential proposes how the ions follow a strain or a field, and directions in which it slides are pinned. That can leave one cell's modulus a fifth too high. The moduli are Voigt's averages, an upper bound. Neighbours are counted within 1.32 times the cation's usual distance to its three nearest anions, and their means are over the cations. The mean bond length averages each kind of bond's median. The formation energy is from the elements' crystals and molecules, whose runs had their own cutoff and k-meshes, with no correction. The electrons' responses are plain r²SCAN's. The spectrum is of independent electrons on a finer mesh, with the empty bands raised by HSE06's shift. Tauc's line is fitted where α is 30,000 to 200,000 per cm, and no gap is given where it ends well below the cells' lowest transitions. The index is at 633 nm, from ε∞ in a finite field, with that spectrum's dispersion.", "check_against_measurements": {"summary": "Against measurements on dense films and bulk glasses of oxides and oxynitrides, this method's mean error, and its root-mean-square error in a change, were: density 1% low and 5% (45 cases); Young's modulus 18% low and 21% (29 cases); index 1% high and 3% (34 cases); dielectric constant κ 3% low and 37% (76 cases); Tauc gap 13% low and 23% (31 cases, and 1 with no value). Over amorphous materials of all sorts, they were 1% high and 2% for 50 bond lengths, and 1% high and 13% for 53 coordination numbers. No formation energy or thermal conductivity was compared.", "properties": {"density": {"bar": "met", "least_change_taken_as_resolved": "12%"}, "Young's modulus": {"bar": "missed, with an error in a change of 21% (23% among films), against a bar of 11% and 64% for predicting no change", "least_change_taken_as_resolved": "26%"}, "refractive index": {"bar": "missed, with an error in a change of 4.1% among films, against a bar of 3.5% and 19% for predicting no change", "least_change_taken_as_resolved": "7%"}, "dielectric constant κ": {"bar": "missed, with an error in a change of 37% (45% among films), against a bar of 15% and 90% for predicting no change", "least_change_taken_as_resolved": "57%"}, "Tauc gap": {"bar": "missed, with an error in a change of 23%, against a bar of 9% and 39% for predicting no change", "least_change_taken_as_resolved": "26%"}, "mean bond length": {"bar": "missed, with an error in a change of 2.7% among films, against a bar of 2% and 22% for predicting no change", "least_change_taken_as_resolved": "4%"}, "mean coordination number": {"bar": "missed, with an error in a change of 13% (15% among films), against a bar of 10% and 69% for predicting no change", "least_change_taken_as_resolved": "17%"}}}, "known_limit": "In the comparison with measurements, five of nine films with much La or Zr had a calculated κ of 1.6 to 1.8 times the measured one, though two of LaLuO₃ had a third too little. So a rise in κ that comes from adding either may not be real.", "atoms_in_the_cell": {"Hf": 5, "O": 69, "Ta": 10, "Zr": 17}, "density_g_per_cm3": 7.045, "youngs_modulus_gpa": 136.611, "mean_coordination": 6.344, "mean_bond_length_angstrom": 2.079, "formation_energy_ev_per_atom": -3.456, "static_dielectric_constant": 24.908, "refractive_index": 2.181, "tauc_gap_ev": 4.803, "bulk_modulus_gpa": 128.142, "shear_modulus_gpa": 51.656, "electronic_dielectric_constant": 4.582, "hse06_gap_between_levels_at_gamma_ev": 4.858, "failures": [], "structure_from_the_learned_potential": {"cubic_cell_side_angstrom": 10.816, "positions_angstrom": {"Hf": [[10.115, 9.771, 2.954], [9.715, 1.408, 8.891], [4.527, 5.02, 2.828], [1.982, 7.713, 2.275], [9.844, 5.797, 2.503]], "O": [[5.193, 6.508, 5.518], [1.074, 9.545, 1.873], [3.848, 4.041, 4.454], [5.939, 10.006, 0.482], [5.612, 3.119, 6.897], [8.359, 2.051, 7.539], [5.302, 9.189, 5.745], [2.333, 4.18, 10.353], [3.555, 3.383, 1.938], [5.796, 5.469, 7.958], [0.198, 4.02, 1.903], [0.818, 4.438, 6.474], [2.757, 9.0, 6.745], [8.861, 9.356, 1.322], [10.763, 7.556, 2.748], [9.537, 5.349, 0.367], [4.737, 0.919, 5.737], [6.481, 2.968, 9.714], [10.734, 4.855, 4.119], [10.256, 7.985, 10.03], [7.538, 1.146, 4.126], [3.702, 8.37, 1.287], [6.216, 4.39, 3.878], [10.361, 0.795, 2.031], [2.697, 0.543, 7.496], [7.146, 0.006, 6.227], [5.897, 4.122, 1.33], [9.176, 6.574, 4.772], [9.038, 9.511, 7.225], [10.675, 0.756, 7.095], [5.409, 6.9, 2.971], [3.018, 3.122, 6.532], [4.331, 5.794, 10.467], [2.561, 0.551, 4.575], [4.589, 1.531, 0.204], [5.162, 0.389, 8.588], [9.455, 2.83, 5.071], [7.543, 5.383, 9.682], [1.623, 6.594, 0.667], [9.226, 4.528, 8.02], [7.838, 8.038, 9.146], [7.62, 4.847, 6.0], [7.136, 1.756, 1.113], [3.72, 2.798, 8.899], [6.456, 7.421, 0.56], [8.773, 9.293, 4.373], [2.619, 5.895, 3.079], [2.435, 10.471, 10.139], [3.138, 5.396, 8.093], [5.957, 9.615, 3.198], [8.589, 3.46, 2.403], [2.705, 7.943, 9.23], [5.103, 1.426, 3.359], [10.437, 10.67, 10.133], [0.398, 8.923, 5.382], [1.119, 2.051, 0.403], [7.946, 6.106, 2.659], [7.456, 7.738, 6.175], [2.69, 0.73, 1.923], [0.655, 5.478, 9.224], [2.783, 6.256, 5.757], [3.033, 8.477, 3.943], [9.967, 6.819, 7.176], [0.443, 2.67, 8.884], [9.24, 2.781, 10.373], [1.549, 2.786, 3.826], [7.931, 0.06, 9.519], [5.261, 8.439, 8.506], [10.571, 0.494, 4.485]], "Ta": [[1.251, 0.264, 0.629], [5.963, 10.813, 4.676], [2.467, 6.236, 9.857], [6.235, 0.839, 10.527], [3.75, 7.931, 5.501], [9.002, 9.318, 10.315], [3.166, 1.819, 3.268], [9.491, 8.246, 5.88], [5.465, 8.452, 1.756], [4.284, 1.74, 7.389]], "Zr": [[6.918, 9.158, 7.395], [9.475, 6.312, 9.134], [1.343, 10.652, 5.943], [6.8, 2.668, 2.989], [8.994, 0.986, 5.828], [7.803, 3.924, 0.394], [7.085, 6.244, 4.511], [1.876, 4.695, 4.694], [5.954, 6.792, 9.556], [1.883, 3.76, 8.101], [3.488, 9.711, 8.617], [10.397, 2.507, 3.218], [7.256, 3.943, 7.949], [4.274, 3.471, 10.781], [9.681, 4.912, 6.001], [4.445, 4.884, 6.548], [0.283, 3.867, 10.759]]}}, "structure_relaxed_by_dft": {"cubic_cell_side_angstrom": 10.808, "positions_angstrom": {"Hf": [[10.128, 9.743, 2.978], [9.746, 1.403, 8.907], [4.526, 5.009, 2.794], [1.979, 7.692, 2.282], [9.85, 5.78, 2.48]], "O": [[5.194, 6.509, 5.524], [1.115, 9.54, 1.912], [3.82, 3.937, 4.368], [5.927, 9.99, 0.472], [5.612, 3.117, 6.914], [8.362, 2.042, 7.571], [5.275, 9.205, 5.753], [2.329, 4.181, 10.333], [3.533, 3.384, 1.901], [5.79, 5.464, 7.967], [0.21, 3.99, 1.902], [0.814, 4.459, 6.466], [2.706, 8.977, 6.745], [8.867, 9.346, 1.35], [10.758, 7.551, 2.757], [9.531, 5.348, 0.37], [4.736, 0.965, 5.695], [6.471, 2.96, 9.719], [10.729, 4.846, 4.105], [10.247, 7.971, 10.043], [7.548, 1.158, 4.138], [3.698, 8.316, 1.27], [6.187, 4.388, 3.887], [10.404, 0.78, 2.041], [2.707, 0.537, 7.461], [7.123, 0.024, 6.234], [5.892, 4.106, 1.345], [9.17, 6.56, 4.756], [9.021, 9.534, 7.174], [10.673, 0.734, 7.116], [5.421, 6.892, 2.982], [3.029, 3.162, 6.511], [4.324, 5.79, 10.49], [2.553, 0.556, 4.564], [4.585, 1.518, 0.191], [5.172, 0.399, 8.561], [9.45, 2.841, 5.099], [7.537, 5.379, 9.682], [1.584, 6.552, 0.694], [9.221, 4.533, 8.011], [7.835, 8.033, 9.126], [7.601, 4.846, 6.001], [7.147, 1.749, 1.116], [3.688, 2.778, 8.886], [6.476, 7.411, 0.568], [8.726, 9.269, 4.34], [2.627, 5.877, 3.079], [2.439, 10.459, 10.141], [3.16, 5.412, 8.1], [5.951, 9.609, 3.188], [8.591, 3.462, 2.412], [2.687, 7.941, 9.233], [5.126, 1.421, 3.326], [10.43, 10.658, 10.155], [0.374, 8.918, 5.292], [1.098, 2.048, 0.339], [7.944, 6.06, 2.642], [7.443, 7.74, 6.157], [2.697, 0.796, 1.94], [0.661, 5.5, 9.205], [2.798, 6.233, 5.739], [3.036, 8.457, 3.942], [9.943, 6.833, 7.164], [0.426, 2.71, 8.85], [9.229, 2.779, 10.374], [1.523, 2.771, 3.837], [7.927, 0.058, 9.512], [5.247, 8.435, 8.506], [10.535, 0.506, 4.499]], "Ta": [[1.287, 0.281, 0.677], [5.968, 0.004, 4.661], [2.454, 6.236, 9.872], [6.242, 0.845, 10.511], [3.739, 7.925, 5.516], [9.001, 9.318, 10.328], [3.196, 1.88, 3.317], [9.47, 8.233, 5.844], [5.464, 8.442, 1.746], [4.278, 1.732, 7.375]], "Zr": [[6.905, 9.158, 7.388], [9.459, 6.327, 9.115], [1.331, 10.641, 5.922], [6.8, 2.668, 2.992], [8.975, 0.987, 5.863], [7.806, 3.931, 0.41], [7.074, 6.242, 4.495], [1.875, 4.67, 4.686], [5.945, 6.782, 9.556], [1.879, 3.792, 8.088], [3.47, 9.696, 8.616], [10.379, 2.497, 3.234], [7.261, 3.927, 7.961], [4.26, 3.454, 10.752], [9.666, 4.902, 5.982], [4.464, 4.884, 6.547], [0.284, 3.878, 10.748]]}}, "run_times": ["melt and quench on the learned potential PET-MAD-S 1.6 (with VASP's single points, to correct its pressure), 6 runs (101 atoms): 5,981 to 6,814 s each on 4 vCPUs (AMD EPYC, Intel Xeon).", "r²SCAN+rVV10 relaxation in VASP, 6 runs (101 atoms): 353 to 847 s each on 16 vCPUs (AMD EPYC, Intel Xeon).", "r²SCAN response to a field in VASP, 4 runs (101 atoms): 1,663 to 3,061 s each on 16 vCPUs (AMD EPYC, Intel Xeon).", "r²SCAN+rVV10 force constants in VASP, 4 runs (101 atoms): 606 to 889 s each on 16 vCPUs (AMD EPYC, Intel Xeon).", "r²SCAN+rVV10 elastic constants in VASP, 6 runs (101 atoms): 1,001 to 1,535 s each on 16 vCPUs (AMD EPYC).", "HSE06 levels in VASP, 4 runs (101 atoms): 192 to 318 s each on 16 vCPUs (AMD EPYC, Intel Xeon).", "r²SCAN optical spectrum in VASP, 4 runs (101 atoms): 606 to 1,236 s each on 16 vCPUs (AMD EPYC, Intel Xeon)."]}